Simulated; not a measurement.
{"formula": "Sb6O13", "space_group": "P2_1/m", "property": "spin–orbit splittings at the band edges", "method": {"name": "r²SCAN with spin–orbit coupling", "program": "dft", "known_error": "In our tests on 11 semiconductors with no atom heavier than tellurium, r²SCAN's split-off energies were typically 5% under the measured ones (in Carrier and Wei, arXiv:cond-mat/0403409), while its gaps are usually too narrow, and its spin splittings have had only one test against measurement (Sakano et al., arXiv:1205.3005)."}, "notes": ["The bands, and so the gap, were made self-consistent with spin–orbit coupling, with no atom moved.", "The crystal has an inversion, which with time reversal keeps every level twofold, so no band's spins are split.", "Coordinates of k are in the reciprocal axes of the conventional cell.", "The remaining notes are on the crystal's structure and ground state.", "The gap in r²SCAN is typically 20 to 30% too narrow, by our tests."], "values": {"r²SCAN_gap_without_the_coupling_eV": 2.13, "r²SCAN_gap_with_the_coupling_eV": 2.13, "valence_top_at": "zone-boundary point k = (0.5, 0, −0.5)", "conduction_bottom_at": "Γ", "valence_spin_splitting_meV": 0, "valence_spin_splitting_coefficient_α_eV_Å": 0, "conduction_spin_splitting_meV": 0, "conduction_spin_splitting_coefficient_α_eV_Å": 0}, "structure": {"cell": {"a": 7.317, "b": 7.338, "c": 10.212, "beta": 91.02}, "sites": [["Sb", "2a", 0, 0, 0], ["Sb", "2b", 0.5, 0, 0], ["Sb", "2c", 0, 0, 0.5], ["Sb", "2e", 0.2362, 0.25, 0.2757], ["Sb", "2e", 0.247, 0.25, 0.7475], ["Sb", "2e", 0.7386, 0.25, 0.7467], ["O", "2e", 0.0224, 0.25, 0.4199], ["O", "2e", 0.0519, 0.25, 0.1334], ["O", "2e", 0.4931, 0.25, 0.6842], ["O", "2e", 0.5047, 0.25, 0.0685], ["O", "2e", 0.9909, 0.25, 0.8336], ["O", "4f", 0.1853, 0.0534, 0.6287], ["O", "4f", 0.1917, 0.5486, 0.3689], ["O", "4f", 0.2862, 0.0586, 0.8848], ["O", "4f", 0.3017, 0.55, 0.1265]], "relaxed_in": "r²SCAN", "starting_structure": "a calculated one from the Materials Project"}, "ground_state": {"method": "r²SCAN", "program": "dft", "energy_above_hull_meV_per_atom": 56, "magnetic_order": "none"}, "notes_on_the_results": {"notes": ["Without the coupling, neither edge is a threefold level that lies clear of the other bands, so no split-off energy is given."]}, "run_times": {"this_property": ["r²SCAN+SOC single point with band energies (38 atoms, 24 k-points, with a search for the band edges over many further k-points): 41 s on 16 vCPUs (Intel Xeon)."]}}